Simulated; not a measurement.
{"material": "amorphous SiO₂/largely crystalline HfO₂ with an oxide layer of Ga", "family": "dipole layers between amorphous silica and largely crystalline hafnia", "design": {"dopant": "Ga", "codopant": null, "share": 50}, "added_cations_1e14_per_cm2": {"Ga": 7.26}, "method": "Learned potentials made this structure. NEP89 quenched the two films, and PET-MAD relaxed them, and then, with every mass set to 25 u, melted the middle of the stack at 5000 K, held it at 3200 K for 4.5 ps, cooled it to 1400 K in 9 ps and then to 100 K, and relaxed it. r²SCAN at 500 eV (PAW, Γ point, dipole correction) then relaxed it for up to 12 steps, towards 0.12 eV/Å. Atoms tagged 0 stayed where the potentials put them, and those tagged 2 moved as one body. The undoped stacks' and crystalline oxides' values were calculated beforehand in the DFT code, with the same PAW files. A threshold shift is the vacuum step of a blank, which is the same stack with a layer of HfO₂, less this stack's.", "check_against_measurements": "This method missed its check: for six elements, differences between mean shifts were 0.32 V off, where 0.25 was allowed and predicting no change gives 0.44. That supports a large change's direction, and not its size. The other quantities are unchecked. No measured shift was compared for Ga.", "limits": "There is no silicon channel, gate metal or fixed charge, and the layer was put at the interface by hand. The potentials have no explicit long-range electrostatics. PET-MAD's energies favour large dipoles more than r²SCAN's do, so it probably exaggerates differences between layers. The slab's free faces can set its gap. The melt's height is fixed by an assumed volume for each oxide, which the added thickness mostly repeats.", "note": "This is one small glass. Its step scatters from glass to glass by 0.6 to 1.2 V, depending on the layer, so only the mean of many is a prediction. A state's shares are as the DFT code divides it among the atoms, and another division would give other shares.", "zero_of_the_shifts": "The blank only adds HfO₂ to HfO₂, which should shift nothing, yet its vacuum step lies 0.26 ± 0.05 V from that of the stack with no layer, for an unknown cause. So the zero of these shifts is unsure by about that much, and those from the blank were mostly more negative than the measured ones.", "threshold_shift_of_all_cells_V": {"mean": 0.137, "standard_error": 0.067, "cells": 128, "mean_from_the_stack_with_no_layer": 0.402}, "r2SCAN": {"vacuum_step_hafnia_less_silica_eV": -1.196, "slab_gap_eV": 4.194, "highest_filled_state_shares": {"Si": 0.0, "O": 0.95, "Hf": 0.05, "Ga": 0.0}, "lowest_empty_state_shares": {"Si": 0.02, "O": 0.54, "Hf": 0.29, "Ga": 0.16}, "threshold_shift_V": -0.637, "largest_force_left_eV_per_angstrom": 0.094, "dopants": {"Ga": {"effective_coordination_number": 4.31, "oxygen_bond_angstrom": 1.869, "share_of_its_oxygens_on_Si": 0.26, "share_of_its_oxygens_on_Hf": 0.74}}, "Si_O_Si_bridges": 44, "oxygens_on_one_Si": 8, "O_O_bonds": 0}, "structure_from_the_learned_potentials": {"cell_angstrom": [10.5, 10.5, 29.0], "elements": "Si O O O O Si O Si O O O O O O O O Si O O O O Si Si O Si Si Si Si O O O O O O O O O Si O O O Si Si O O O Si O Si Si Si Si O O Si O O O O O O O Si Si O O Si Si O Si O O Hf O O O Hf O O Hf O Hf Hf Hf O O O Hf Hf Hf O O O O O O O O O O O Hf O Hf Hf O O O Hf Hf O Hf O Hf O O O O O Hf Hf O O O O O Hf O O O O Hf Hf O Hf O O O O O O O Hf Hf O O Ga O Ga Ga O Ga Ga Ga O O O Ga Ga O O O O O", "tags": "11111001100110100000000001110111011111111100100110011011011010110000000121211111112121121212121212212222112111111121222221222111221221112222122211111111111111111111", "positions_angstrom": [[1.759, 9.701, 11.5], [5.674, 3.807, 11.168], [8.421, 8.3, 12.798], [2.208, 8.26, 10.903], [4.255, 0.132, 10.615], [8.188, 0.898, 6.99], [1.486, 5.811, 5.342], [4.315, 0.325, 12.229], [2.188, 6.337, 12.481], [5.612, 6.841, 7.338], [10.018, 4.666, 8.601], [8.154, 3.181, 10.313], [9.316, 4.79, 13.719], [2.063, 1.444, 7.962], [8.908, 9.126, 10.404], [3.98, 1.221, 6.013], [5.26, 0.381, 6.584], [0.76, 6.857, 7.657], [5.217, 0.581, 8.184], [10.128, 4.132, 6.094], [8.543, 2.496, 7.317], [6.962, 6.324, 8.137], [1.515, 7.2, 6.251], [6.756, 0.891, 6.178], [4.861, 9.972, 9.292], [1.465, 6.833, 11.156], [9.478, 2.322, 10.83], [8.96, 1.118, 13.625], [9.312, 0.175, 6.016], [6.778, 3.783, 13.452], [7.744, 5.405, 11.712], [4.883, 1.8, 12.58], [3.102, 7.544, 6.464], [0.304, 9.488, 12.188], [5.22, 9.837, 13.108], [2.736, 10.447, 12.585], [6.276, 9.378, 9.876], [10.408, 3.635, 13.347], [1.671, 0.11, 10.184], [10.276, 1.645, 9.557], [6.614, 5.385, 9.407], [8.036, 7.803, 14.284], [1.259, 4.335, 6.055], [4.125, 8.691, 8.599], [10.36, 7.093, 11.37], [7.865, 5.227, 7.271], [2.407, 1.551, 6.331], [7.351, 6.334, 14.206], [7.769, 5.052, 13.295], [0.943, 5.465, 8.478], [9.067, 4.085, 7.35], [7.752, 9.158, 9.286], [7.412, 1.303, 13.985], [0.387, 9.993, 7.881], [9.602, 8.493, 11.702], [9.441, 7.695, 15.147], [1.448, 0.438, 5.635], [9.072, 1.208, 11.976], [1.599, 5.793, 9.916], [7.754, 7.709, 8.57], [10.404, 3.338, 11.737], [8.077, 10.421, 8.336], [7.08, 4.412, 10.605], [5.377, 3.336, 12.7], [0.643, 8.482, 5.698], [5.111, 9.277, 6.259], [0.287, 9.986, 6.258], [4.492, 8.036, 7.142], [2.027, 2.975, 5.598], [0.948, 0.635, 8.882], [1.867, 4.512, 7.558], [1.34, 3.96, 13.919], [8.415, 9.586, 22.12], [6.99, 8.77, 15.078], [4.535, 9.579, 23.606], [5.811, 6.058, 19.701], [9.588, 8.026, 19.322], [0.955, 6.368, 16.628], [9.432, 10.286, 14.38], [7.196, 5.852, 18.133], [5.823, 7.21, 17.43], [4.691, 7.683, 19.276], [0.581, 0.825, 23.217], [3.734, 3.575, 15.976], [7.3, 0.837, 21.837], [8.454, 1.866, 17.3], [0.822, 0.847, 16.249], [5.832, 0.832, 23.23], [6.392, 2.208, 17.04], [3.172, 6.07, 22.126], [3.396, 9.285, 20.052], [1.726, 9.572, 23.644], [4.197, 4.06, 13.526], [4.535, 6.074, 23.608], [8.528, 5.982, 19.871], [1.727, 6.07, 23.645], [0.647, 6.624, 19.334], [6.98, 6.086, 23.658], [1.73, 2.571, 23.644], [3.165, 6.144, 20.012], [4.585, 4.33, 21.642], [0.583, 7.823, 23.221], [4.581, 0.827, 21.645], [0.582, 4.323, 23.22], [2.714, 7.456, 16.023], [10.494, 1.392, 18.719], [4.538, 2.582, 23.599], [2.743, 0.193, 17.944], [2.78, 0.192, 15.921], [1.744, 5.265, 18.149], [3.651, 2.559, 20.033], [4.392, 0.745, 19.216], [3.692, 4.731, 17.86], [10.485, 2.518, 17.02], [9.828, 0.837, 21.633], [6.421, 1.232, 18.986], [9.832, 7.831, 21.637], [4.585, 7.822, 21.648], [9.785, 9.586, 23.591], [5.832, 4.332, 23.232], [8.418, 6.086, 22.126], [3.243, 5.689, 15.26], [7.303, 7.834, 21.84], [6.981, 2.584, 23.652], [6.978, 9.584, 23.65], [3.361, 1.815, 15.114], [4.744, 4.229, 19.479], [5.365, 9.439, 18.512], [2.054, 0.822, 21.829], [9.786, 6.08, 23.599], [8.5, 2.816, 20.049], [8.416, 2.587, 22.122], [3.171, 9.573, 22.127], [8.453, 9.608, 19.924], [8.442, 1.042, 19.223], [0.246, 4.001, 18.635], [9.83, 4.334, 21.636], [2.058, 7.821, 21.836], [7.302, 4.339, 21.842], [2.054, 4.322, 21.831], [1.682, 3.607, 16.75], [9.788, 2.582, 23.593], [5.834, 7.83, 23.235], [3.17, 2.574, 22.122], [10.252, 9.234, 17.536], [5.971, 0.342, 16.159], [1.982, 7.868, 19.818], [5.682, 3.587, 15.87], [0.97, 10.385, 18.407], [2.704, 5.066, 13.556], [4.067, 8.975, 15.861], [5.772, 8.986, 16.704], [9.613, 6.388, 16.458], [9.474, 4.372, 19.812], [0.749, 9.235, 19.823], [9.868, 2.354, 14.245], [2.962, 7.514, 18.004], [6.348, 10.43, 14.372], [10.324, 9.468, 15.693], [6.437, 3.938, 18.438], [8.559, 7.371, 17.725], [4.427, 2.13, 17.637], [8.667, 4.906, 16.926], [1.596, 8.994, 15.33]]}, "structure_after_r2SCAN": {"cell_angstrom": [10.5, 10.5, 29.0], "elements": "Si O O O O Si O Si O O O O O O O O Si O O O O Si Si O Si Si Si Si O O O O O O O O O Si O O O Si Si O O O Si O Si Si Si Si O O Si O O O O O O O Si Si O O Si Si O Si O O Hf O O O Hf O O Hf O Hf Hf Hf O O O Hf Hf Hf O O O O O O O O O O O Hf O Hf Hf O O O Hf Hf O Hf O Hf O O O O O Hf Hf O O O O O Hf O O O O Hf Hf O Hf O O O O O O O Hf Hf O O Ga O Ga Ga O Ga Ga Ga O O O Ga Ga O O O O O", "tags": "11111001100110100000000001110111011111111100100110011011011010110000000121211111112121121212121212212222112111111121222221222111221221112222122211111111111111111111", "positions_angstrom": [[1.711, 9.629, 11.489], [5.656, 3.671, 11.061], [8.342, 8.113, 12.683], [2.19, 8.194, 10.911], [4.174, 0.083, 10.583], [8.188, 0.898, 6.99], [1.486, 5.811, 5.342], [4.273, 0.19, 12.196], [2.102, 6.254, 12.516], [5.612, 6.841, 7.338], [10.018, 4.666, 8.601], [8.094, 3.06, 10.19], [9.297, 4.607, 13.714], [2.063, 1.444, 7.962], [8.915, 9.105, 10.378], [3.98, 1.221, 6.013], [5.26, 0.381, 6.584], [0.76, 6.857, 7.657], [5.217, 0.581, 8.184], [10.128, 4.132, 6.094], [8.543, 2.496, 7.317], [6.962, 6.324, 8.137], [1.515, 7.2, 6.251], [6.756, 0.891, 6.178], [4.861, 9.972, 9.292], [1.447, 6.768, 11.157], [9.378, 2.199, 10.777], [8.855, 0.934, 13.575], [9.312, 0.175, 6.016], [6.782, 3.571, 13.343], [7.77, 5.224, 11.652], [4.944, 1.617, 12.528], [3.102, 7.544, 6.464], [0.259, 9.393, 12.175], [5.161, 9.626, 12.996], [2.694, 10.352, 12.579], [6.28, 9.399, 9.887], [10.363, 3.432, 13.304], [1.618, 0.066, 10.194], [10.237, 1.591, 9.521], [6.601, 5.363, 9.39], [7.968, 7.577, 14.157], [1.259, 4.335, 6.055], [4.125, 8.691, 8.599], [10.336, 7.015, 11.305], [7.865, 5.227, 7.271], [2.407, 1.551, 6.331], [7.274, 6.112, 14.102], [7.76, 4.844, 13.222], [0.943, 5.465, 8.478], [9.067, 4.085, 7.35], [7.748, 9.159, 9.281], [7.328, 1.116, 14.033], [0.387, 9.993, 7.881], [9.567, 8.399, 11.658], [9.364, 7.433, 15.005], [1.448, 0.438, 5.635], [8.918, 1.095, 11.922], [1.623, 5.745, 9.912], [7.754, 7.709, 8.57], [10.289, 3.195, 11.697], [8.077, 10.421, 8.336], [7.054, 4.303, 10.52], [5.38, 3.163, 12.584], [0.643, 8.482, 5.698], [5.111, 9.277, 6.259], [0.287, 9.986, 6.258], [4.492, 8.036, 7.142], [2.027, 2.975, 5.598], [0.948, 0.635, 8.882], [1.867, 4.512, 7.558], [1.341, 3.703, 13.763], [8.312, 9.13, 21.942], [6.903, 8.506, 14.951], [4.432, 9.124, 23.428], [5.711, 5.64, 19.514], [9.488, 7.614, 19.13], [0.817, 6.017, 16.424], [9.311, 10.066, 14.274], [7.09, 5.437, 17.947], [5.722, 6.811, 17.251], [4.588, 7.254, 19.087], [0.478, 0.369, 23.039], [3.61, 3.223, 15.813], [7.197, 0.382, 21.659], [8.35, 1.457, 17.113], [0.746, 0.494, 16.075], [5.729, 0.376, 23.052], [6.291, 1.856, 16.864], [3.07, 5.615, 21.948], [3.287, 8.818, 19.872], [1.623, 9.117, 23.466], [4.158, 3.876, 13.328], [4.432, 5.618, 23.43], [8.422, 5.538, 19.686], [1.624, 5.614, 23.466], [0.539, 6.206, 19.146], [6.877, 5.63, 23.48], [1.627, 2.115, 23.466], [3.075, 5.696, 19.834], [4.482, 3.874, 21.464], [0.48, 7.367, 23.043], [4.478, 0.372, 21.467], [0.479, 3.867, 23.042], [2.576, 7.121, 15.848], [10.394, 0.994, 18.546], [4.435, 2.126, 23.421], [2.638, -0.2, 17.79], [2.708, -0.148, 15.76], [1.608, 4.874, 17.922], [3.558, 2.13, 19.861], [4.318, 0.348, 19.03], [3.556, 4.295, 17.698], [10.355, 2.146, 16.85], [9.725, 0.381, 21.455], [6.329, 0.821, 18.803], [9.729, 7.375, 21.459], [4.482, 7.366, 21.47], [9.682, 9.13, 23.413], [5.729, 3.877, 23.054], [8.315, 5.63, 21.948], [3.165, 5.356, 15.16], [7.2, 7.378, 21.662], [6.878, 2.128, 23.474], [6.875, 9.128, 23.471], [3.256, 1.479, 14.929], [4.617, 3.826, 19.309], [5.266, 9.026, 18.353], [1.951, 0.367, 21.651], [9.683, 5.625, 23.421], [8.395, 2.363, 19.869], [8.313, 2.131, 21.943], [3.068, 9.118, 21.949], [8.338, 9.167, 19.749], [8.347, 0.597, 19.021], [0.129, 3.598, 18.457], [9.727, 3.878, 21.458], [1.956, 7.365, 21.658], [7.2, 3.884, 21.664], [1.952, 3.866, 21.653], [1.53, 3.258, 16.529], [9.685, 2.126, 23.415], [5.731, 7.374, 23.057], [3.068, 2.118, 21.944], [10.126, 8.895, 17.393], [5.798, -0.014, 16.041], [1.881, 7.428, 19.64], [5.555, 3.222, 15.692], [0.885, 9.992, 18.293], [2.668, 4.857, 13.412], [3.956, 8.6, 15.713], [5.66, 8.606, 16.544], [9.479, 6.014, 16.226], [9.353, 3.925, 19.638], [0.649, 8.802, 19.667], [9.804, 2.149, 14.198], [2.833, 7.08, 17.82], [6.285, 10.181, 14.278], [10.246, 9.211, 15.556], [6.314, 3.53, 18.257], [8.454, 6.963, 17.538], [4.317, 1.726, 17.457], [8.564, 4.506, 16.715], [1.489, 8.681, 15.158]]}, "run_times": ["melt and quench of 2 cells with the learned potential PET-MAD, 64 runs (164 atoms): 2,658 to 6,344 s each on 4 vCPUs (AMD EPYC, Intel Xeon).", "r²SCAN relaxation, 128 runs (164 atoms): 89 to 1,094 s each on 16 vCPUs (AMD EPYC, Intel Xeon).", "HSE06 single point, 4 runs (164 atoms): 358 to 728 s each on 16 vCPUs (AMD EPYC, Intel Xeon)."]}